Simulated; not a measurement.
{"formula": "Ni3Al", "space_group": "Pm-3m", "property": "a structure, formation energy and energy above competing phases from up to four learned potentials", "method": {"name": "a look by learned potentials, starting from the crystal as relaxed in r²SCAN", "program": "UPET 0.3.1; MACE 0.3.16; ASE 3.30", "run_in": "the learned potential PET-OMATPES", "as_run": ["Learned potentials relaxed the crystal again, with its symmetry kept, so the structure and all values here come from their relaxations and not from DFT's. They give no moments and no gap. This is PET-OMATPES's structure."], "in_general": "Up to four learned potentials, and not DFT, relax the crystal, its elements and its likeliest competing phases: PET-MAD 1.6 and PET-OMATPES, which learned r²SCAN, and PET-OMat and MACE-MPA-0, which learned PBE. The first that suits it gives the values. None has dispersion or tells magnetic orders apart. For nine in ten dense, nonmagnetic crystals, volume was within 1% of r²SCAN's, and energy above competing phases within 25 meV per atom. ASE relaxes each structure, and our own scripts compare their energies. A gas is taken as a solid, with a fixed correction to r²SCAN's gas in the potentials that learned that functional."}, "notes": ["potential | learned from | space group | volume (Å³ per atom) | formation energy (eV per atom) | height above the lowest mixture (meV per atom) | height above the formula's lowest other listed structure (meV per atom)", "Fixed settings of the potentials' relaxations of a crystal and its competing phases, unless a run says otherwise: BFGS moves the atoms and the cell together, in steps of up to 0.15 Å, until the forces are under 0.003 eV/Å or ten energies in a row lie within 0.04 meV per atom. It stops after 300 steps, or fewer in a cell of over 20 atoms, and has then settled only if its energy moved by under 2 meV per atom in the last fifth of those steps."], "values": {"volume_in_a_learned_potential_at_its_own_relaxed_structure_in_Å³_per_atom": 10.94, "formation_energy_in_a_learned_potential_at_its_own_relaxed_structures_in_eV_per_atom": -0.421, "energy_above_competing_phases_in_a_learned_potential_at_its_own_relaxed_structures_in_meV_per_atom": -35}, "structure": {"cell": {"a": 3.526}, "sites": [["Ni", "3c", 0, 0.5, 0.5], ["Al", "1a", 0, 0, 0]], "relaxed_in": "r²SCAN", "starting_structure": "a calculated one from the Materials Project"}, "notes_on_the_results": {"notes": ["Learned potentials relaxed the crystal again, with its symmetry kept, so the structure and all values here come from their relaxations and not from DFT's. They give no moments and no gap. This is PET-OMATPES's structure.", "Relaxed Ni₃Al: space group Pm-3m, 4 atoms in the primitive cell, 10.94 Å³ per atom, 7.71 g/cm³", "{\"group\": \"Pm-3m\", \"cell\": {\"a\": 3.524}, \"sites\": [[\"Ni\", \"3c\", 0, 0.5, 0.5], [\"Al\", \"1a\", 0, 0, 0]]}", "Neighbours: Ni has 8 Ni at 2.49 Å and 4 Al at 2.49 Å [cuboctahedron]. Al has 12 Ni at 2.49 Å [cuboctahedron]. The shortest Al–Al distance is 3.52 Å.", "PET-OMATPES | r²SCAN | Pm-3m | 10.94 | −0.421 | −35 | −17", "PET-OMat | PBE | Pm-3m | 11.23 | −0.433 | −27 | −10", "MACE-MPA-0 | PBE | Pm-3m | 11.29 | −0.426 | −25 | −2", "Each potential's energies are on its own scale. It relaxed the elements too, and the listed phases that were likeliest to compete: 12 compounds of other formulas and one other structure of this formula. In PET-OMATPES the energy above these competing phases is −35 meV per atom, which is the height above the mixture.", "PET-MAD is left out, since it learned from calculations without spin. Given the above, the following numbers count as no result, and can be far off. PET-MAD gave a volume of 10.95 Å³ per atom, a formation energy of −0.503 eV per atom, a height of −36 meV per atom above the lowest mixture and a height of −11 meV per atom above the formula's lowest other listed structure.", "In each potential, the lowest mixture is 62% Ni₇Al₃ (from OQMD, space group C2/m) and 38% Ni₅Al (from Alexandria, space group Cmmm), by atoms. In each potential, the formula's lowest other listed structure is Ni₃Al (from the Materials Project, space group P6_3/mmc).", "Relaxing the crystal took 3 steps in PET-OMATPES (from PET-OMat's result), 3 steps in PET-OMat and 3 steps in MACE-MPA-0."]}, "run_times": {"this_calculation": ["The learned potentials MACE-MPA-0, PET-MAD, PET-OMat and PET-OMATPES, relaxation in each, 18 runs: from 12 s (4 atoms) to 38 s (24 atoms) on 4 vCPUs, summing to 6.5 min."]}}